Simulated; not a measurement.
{"formula": "CdP2", "space_group": "Pna2_1", "property": "Seebeck coefficient against doping and temperature", "of": {"carriers": "electrons"}, "method": {"name": "Boltzmann equation at a constant relaxation time, on HSE06's bands with spin–orbit coupling, as our own script fitted them to its levels and r²SCAN's", "program": "The DFT code and BoltzTraP2 26.3.1", "known_error": "In our only tests with gaps over 1 eV in r²SCAN, on three oxides and TiCoSb, whose gaps reach 2.2 eV, it fell short of all 14 measured coefficients, typically by a third. Our checks add no k-points between the lines that a note describes, so a value can occasionally be off by several times what they show, above all where many bands cross near an edge, as in a supercell."}, "notes": ["Each mass is that of one parabolic band with as many electrons and the same conductivity or Seebeck coefficient.", "The values without an axis are for grains of all orientations side by side.", "While one sign of carrier conducts, the coefficient depends on how the relaxation time changes with energy, and not on its length. The second set of values has scattering in proportion to the density of states, which in doped crystals missed measurements by more, nearly always falling short, and sometimes had the wrong sign.", "Doping only moves the Fermi level in the static crystal's bands, which is crude at 10²¹ per cm³. Phonon drag and polarons are left out, and whether the crystal can be so doped or so heated isn't calculated.", "The remaining notes are on the crystal's structure and ground state.", "The gap in r²SCAN is typically 20 to 30% too narrow, by our tests."], "structure": {"cell": {"a": 9.932, "b": 5.434, "c": 5.202}, "sites": [["Cd", "4a", 0.1521, 0.101, 0], ["P", "4a", 0.0065, 0.7259, 0.1488], ["P", "4a", 0.1201, 0.441, 0.3456]], "relaxed_in": "r²SCAN", "starting_structure": "a measured one from the Crystallography Open Database"}, "values": {"net_doping_per_cm3": [1e+18, 1e+19, 1e+20, 1e+21], "seebeck_coefficient_microvolt_per_K": {"300 K": [-526, -330, -152, -45], "600 K": [-628, -430, -240, -82], "900 K": [-682, -484, -289, -114]}, "seebeck_coefficient_with_scattering_by_density_of_states_microvolt_per_K": {"300 K": [-464, -270, -100, -40], "600 K": [-569, -372, -187, -62], "900 K": [-630, -432, -240, -79]}, "seebeck_coefficient_by_axis_microvolt_per_K": {"a": {"300 K": [-534, -338, -158, -27], "600 K": [-620, -422, -229, -64], "900 K": [-668, -470, -274, -102]}, "b": {"300 K": [-528, -332, -149, -41], "600 K": [-620, -422, -231, -77], "900 K": [-673, -475, -280, -108]}, "c": {"300 K": [-520, -324, -151, -54], "600 K": [-637, -440, -252, -92], "900 K": [-695, -497, -302, -121]}}, "conductivity_over_relaxation_time_1e18_per_ohm_m_s": {"300 K": [0.046, 0.46, 4.1, 32], "600 K": [0.038, 0.38, 3.7, 31], "900 K": [0.035, 0.34, 3.4, 30]}, "conductivity_over_relaxation_time_by_axis_1e18_per_ohm_m_s": {"a": {"300 K": [0.03, 0.29, 2.8, 18], "600 K": [0.025, 0.25, 2.4, 17], "900 K": [0.021, 0.21, 2.1, 16]}, "b": {"300 K": [0.049, 0.49, 4.5, 30], "600 K": [0.04, 0.4, 3.8, 29], "900 K": [0.035, 0.34, 3.3, 28]}, "c": {"300 K": [0.06, 0.59, 5.1, 49], "600 K": [0.05, 0.5, 4.9, 48], "900 K": [0.048, 0.48, 4.7, 46]}}, "undoped_seebeck_coefficient_microvolt_per_K": {"900 K": -181}, "undoped_seebeck_coefficient_with_scattering_by_density_of_states_microvolt_per_K": {"900 K": -338}, "undoped_seebeck_coefficient_by_axis_microvolt_per_K": {"a": {"900 K": null}, "b": {"900 K": -160}, "c": {"900 K": -318}}, "undoped_conductivity_over_relaxation_time_1e18_per_ohm_m_s": {"900 K": 2.2e-05}, "undoped_conductivity_over_relaxation_time_by_axis_1e18_per_ohm_m_s": {"a": {"900 K": 1.6e-05}, "b": {"900 K": 2.3e-05}, "c": {"900 K": 2.9e-05}}, "undoped_carriers_of_each_sign_per_cm3": {"900 K": 370000000000000.0}, "fermi_level_above_the_conduction_band_bottom_eV": {"300 K": [-0.09, -0.03, 0.04, 0.22], "600 K": [-0.25, -0.13, 0.0, 0.22], "900 K": [-0.43, -0.25, -0.06, 0.2]}, "conductivity_mass_in_electron_masses": {"300 K": [0.61, 0.62, 0.68, 0.87], "600 K": [0.74, 0.74, 0.77, 0.9], "900 K": [0.82, 0.82, 0.83, 0.95]}, "seebeck_mass_in_electron_masses": {"300 K": [1.3, 1.3, 1.3, 1.5], "600 K": [1.4, 1.4, 1.4, 1.4], "900 K": [1.4, 1.4, 1.4, 1.4]}, "highest_power_factor_over_relaxation_time_1e10_W_per_m_K2_s": {"300 K": 9.6, "600 K": 27, "900 K": 42}, "doping_at_that_power_factor_per_cm3": {"300 K": 3e+20, "600 K": 4e+20, "900 K": 5e+20}, "seebeck_coefficient_at_that_power_factor_microvolt_per_K": {"300 K": -91, "600 K": -143, "900 K": -157}, "with_a_coefficient_of_at_least_100_microvolt_per_K": {"highest_power_factor_over_relaxation_time_1e10_W_per_m_K2_s": {"300 K": null}, "doping_at_that_power_factor_per_cm3": {"300 K": null}, "seebeck_coefficient_at_that_power_factor_microvolt_per_K": {"300 K": null}}, "gap_of_these_bands_eV": 2.1}, "ground_state": {"method": "r²SCAN", "program": "dft", "energy_above_hull_meV_per_atom": 0, "magnetic_order": "none"}, "notes_on_the_results": {"notes": ["The bands are r²SCAN's, corrected by a fit to HSE06's own levels at 38 k-points. Near the edges the fit misses a point that is left out of it by about 4 meV, on average.", "The bands have a gap of 2.10 eV, against a gap of 1.62 eV in r²SCAN with spin–orbit coupling.", "Within 0.3 eV of their bottom, the conduction bands have minima at a point near k = (0.5, 0.11, 0.07) (4 valleys). Here k is in the reciprocal axes of the conventional cell. Valleys with a barrier of under 15 meV between them count as one. Where two bands cross, the interpolation can make the crossing look like a valley.", "The sums count the calculated bands' states within 1.2 eV of the band edges, with BoltzTraP2's limit on the Fermi function's argument (fd._FD_XMAX) set to 60. For the second set, our script finds the mean squared velocity at each energy in bins of 0.005 meV, on up to eight randomly shifted k-meshes.", "BoltzTraP2 interpolated the bands from 959 k-points that symmetry leaves distinct, and misses further points near the edges by about 2 meV. The crystal's lattice planes lie up to 9.9 Å apart, so each k-point near a band edge was put on a line of 12 across the zone, at right angles to those planes. As a check, the sums were repeated with lines of half as many, and with a Fourier series that is smoother from one line to the next, each time with other random shifts. That changes the given tables of Seebeck coefficients and conductivities by 2% or less, with a coefficient's size taken as at least 86 μV/K and at most 500. Any that it changes by over 5%, or doesn't give, is null, as is an axis's coefficient wherever its conductivity is. So is any mass or power factor that rests on one, or itself changes by over 10%, or whose best doping isn't settled.", "The undoped values hang on the gap, and the coefficient above all on the assumption that electrons and holes have the same relaxation time. At 900 K they hold only for a perfect crystal, since a real one's defects can outnumber so few carriers. At 300 and 600 K so few carriers cross the gap that they aren't given.", "The highest power factor is sought among the dopings of 10¹⁷ to 10²¹ per cm³ that give the coefficient the carriers' own sign, and leave the Fermi level within 0.5 eV of the gap. At 300 K its coefficient is under 100 μV/K in size, so the carriers' own conduction of heat would leave a poor thermoelectric."]}, "run_times": {"this_property": ["r²SCAN+SOC single point with band energies, 13 runs (12 atoms, 36 k-points): from 22 s (bands at 24 k-points) to 8.7 min (bands at 113 k-points) on 16 vCPUs, summing to 28 min.", "Gaussian-process model of a hybrid's correction to the bands, 3 runs: 3 s each on 4 vCPUs (Intel Xeon), summing to 9 s.", "HSE06+SOC single point with band energies, 2 runs (12 atoms, 18 k-points, light settings): 5.3 min (bands at 12 k-points) and 7.2 min (bands at 18 k-points) on 16 vCPUs (AMD EPYC).", "BoltzTraP2, band interpolation and Boltzmann transport, 3 runs (12 atoms, 24 bands): from 27 s to 43 s (both of those: 959 irreducible k-points) on 4 vCPUs (Intel Xeon), summing to 1.8 min.", "BoltzTraP2, band interpolation and search for valleys (12 atoms, 24 bands, 400 irreducible k-points): 11 s on 4 vCPUs (Intel Xeon).", "Together these used 11 vCPU-hours."]}}